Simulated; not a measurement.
{"formula": "GaSb", "space_group": "F-43m", "property": "the elastic constants, and the bulk, shear and Young's moduli, in a hybrid", "method": {"name": "small strains in a hybrid, starting from the crystal as relaxed in r²SCANh", "program": "dft", "run_in": "r²SCANh", "as_run": ["The DFT code strained the relaxed crystal in r²SCANh. Its stresses are corrected for a coarse k-mesh by runs of r²SCAN."], "in_general": "The crystal is strained slightly along each independent direction, in the hybrid that relaxed it and its own magnetic order. Each cell's atoms are relaxed on a coarse k-mesh, and r²SCAN's change of stress on a fine one corrects for that, except in a magnetic or correlated insulator, or where a strain nearly closes r²SCAN's gap. The moduli are Hill's means at 0 K. The DFT code relaxes the crystal and each strained cell's atoms, and gives the stresses. Our own scripts combine them and fit the constants."}, "notes": ["The DFT code strained the relaxed crystal in r²SCANh. Its stresses are corrected for a coarse k-mesh by runs of r²SCAN."], "values": {"bulk_modulus_in_GPa": 56, "shear_modulus_in_GPa": 37, "Young's_modulus_in_GPa": 91}, "structure": {"cell": {"a": 6.117}, "sites": [["Ga", "4a", 0, 0, 0], ["Sb", "4c", 0.25, 0.25, 0.25]], "relaxed_in": "r²SCANh", "starting_structure": "a calculated one from the Materials Project"}, "notes_on_the_results": {"notes": ["Elastic constants in GPa (atoms relaxed under strains of about 1%): C₁₁ = 90.1, C₁₂ = 38.5, C₄₄ = 46.9.", "A polycrystal, by Hill's mean: bulk modulus 55.7 GPa, shear modulus 36.9 GPa, Young's modulus 90.7 GPa, Poisson's ratio 0.23.", "Held at the hybrid's lattice and not its own, and with its atoms relaxed, r²SCAN gives a bulk modulus of 55.2 GPa and a shear modulus of 35.0 GPa."]}, "run_times": {"this_calculation": ["r²SCAN relaxation in a fixed cell for the elastic constants (2 atoms, 19×19×19 k-mesh, 1 step): 20 s on 4 vCPUs (AMD EPYC).", "r²SCAN relaxation in a fixed cell for the elastic constants, 2 runs (2 atoms, 19×19×19 k-mesh, 3 steps): 41 to 75 s each on 16 vCPUs (AMD EPYC).", "r²SCANh relaxation in a fixed cell for the elastic constants, 2 runs (2 atoms, 5×5×5 k-mesh, 3 steps): 21 to 51 s each on 16 vCPUs (AMD EPYC).", "r²SCAN single point for the elastic constants, 4 runs (2 atoms): from 3 s (5×5×5 k-mesh) to 56 s (19×19×19 k-mesh) on 4 vCPUs (AMD EPYC), summing to 1.9 min.", "Together these used 59 vCPU-minutes."]}}